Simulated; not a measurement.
{"formula": "La2Si4CN6", "space_group": "Pnma", "property": "relaxed structure and formation energy", "method": {"name": "r²SCAN", "program": "dft", "known_error": "On compounds other than oxides and halides in our tests, it missed measured formation enthalpies by 0.06 eV per atom and volumes by 1.6% on average. Its competing phases and elements may have used one too. Put on one zero, their energies agreed within 0.13 meV per atom in nine of ten, but about one magnetic run in fifty ended in another state."}, "notes": ["The hull is built from a list of measured and predicted phases of these elements, in the same method. Most of those were relaxed by a learned potential and then loosely by DFT, which in a few left the potential's cell as it was.", "A label such as La1 counts that element's sites, in the structure's order.", "Our list of phases has no other structure of this formula, so none was compared.", "The gap in r²SCAN is typically 20 to 30% too narrow, by our tests."], "caution": "Some of these results are doubtful; see the notes after them.", "structure": {"cell": {"a": 10.179, "b": 6.014, "c": 10.551}, "sites": [["La", "4c", 0.05, 0.25, 0.1047], ["La", "4c", 0.4089, 0.25, 0.0612], ["Si", "4c", 0.0172, 0.25, 0.7399], ["Si", "4c", 0.2972, 0.25, 0.5758], ["Si", "8d", 0.2275, 0.0037, 0.3305], ["C", "4c", 0.2047, 0.25, 0.7369], ["N", "4c", 0.2693, 0.25, 0.2545], ["N", "4c", 0.4648, 0.25, 0.6069], ["N", "8d", 0.0548, 0.5206, 0.3335], ["N", "8d", 0.2225, 0.51, 0.9871]], "relaxed_in": "r²SCAN", "before_relaxation": {"source": "a calculated one from the Materials Project", "space_group": "Pnma", "cell": {"a": 10.229, "b": 6.041, "c": 10.591}, "sites": [["La", "4c", 0.0491, 0.25, 0.1041], ["La", "4c", 0.4073, 0.25, 0.0607], ["Si", "4c", 0.0176, 0.25, 0.7387], ["Si", "4c", 0.2982, 0.25, 0.5755], ["Si", "8d", 0.2274, 0.0034, 0.3299], ["C", "4c", 0.2051, 0.25, 0.7359], ["N", "4c", 0.2688, 0.25, 0.253], ["N", "4c", 0.466, 0.25, 0.6073], ["N", "8d", 0.0542, 0.5198, 0.3352], ["N", "8d", 0.2203, 0.5091, 0.9865]]}}, "values": {"formation_energy_eV_per_atom": -1.362, "energy_above_hull_meV_per_atom": 0, "cohesive_energy_eV_per_atom": 6.2, "band_gap_eV": 2.74, "gap_is_direct": true, "least_direct_gap_eV": 2.74, "density_g_per_cm3": 5.0, "volume_Å3_per_atom": 12.42, "magnetic_order": "none", "dimensions_of_bonding": 3, "is_polar": false, "nearest_neighbours_Å": {"Si–N": 1.7, "Si–C": 1.91, "La–N": 2.4}, "neighbours": {"La1": "11 N at 2.40 to 3.27 Å, 7 Si at 3.20 to 3.49 Å and 4 La (1 at 3.68, 1 at 3.81 and 2 at 3.87 Å) [3 more Si at 3.67 to 3.86 Å]", "La2": "7 N at 2.47 to 2.79 Å, 3 Si (2 at 3.19 and 1 at 3.36 Å) and 4 La (1 at 3.68, 2 at 3.76 and 1 at 3.81 Å) [8 more Si at 3.63 to 3.74 Å]", "Si1": "3 N (1 at 1.70 and 2 at 1.74 Å) and 1 C at 1.91 Å [SiN₃C tetrahedron, angles 105 to 114°]", "Si2": "3 N (2 at 1.73 and 1 at 1.74 Å), 1 C at 1.94 Å, 5 Si (1 at 2.97, 2 at 3.07 and 2 at 3.10 Å) and 1 La at 3.20 Å [SiN₃C tetrahedron, angles 102 to 115°]", "Si3": "3 N (1 at 1.73, 1 at 1.74 and 1 at 1.76 Å), 1 C at 1.94 Å, 6 Si at 2.96 to 3.16 Å and 1 La at 3.19 Å [SiN₃C tetrahedron, angles 106 to 113°]", "C": "4 Si (1 at 1.91 and 3 at 1.94 Å)", "N1": "2 Si at 1.74 Å (117° apart) and 3 La (1 at 2.49, 1 at 2.74 and 1 at 3.22 Å)", "N2 and N3": "2 Si at 1.70 to 1.76 Å (118 to 119° apart) and 3 La (1 at 2.40 to 2.47 and 2 at 2.79 to 3.01 Å)", "N4": "2 Si at 1.73 Å (125° apart) and 2 La at 2.58 and 2.66 Å"}, "lowest_mixture_of_other_formulas": [{"formula": "La3Si6N11", "space_group": "P4bm", "share_of_atoms": 0.659, "formation_energy_eV_per_atom": -1.529, "structure_is_from": "the Materials Project"}, {"formula": "La5Si3N9", "space_group": "Cmce", "share_of_atoms": 0.187, "formation_energy_eV_per_atom": -1.586, "structure_is_from": "the Materials Project"}, {"formula": "SiC", "space_group": "P6_3mc", "share_of_atoms": 0.154, "formation_energy_eV_per_atom": -0.3, "structure_is_from": "the Materials Project"}], "energy_above_that_mixture_meV_per_atom": -12}, "notes_on_the_results": {"notes": ["A learned potential took the relaxation's first steps, and DFT finished it. Its relaxation looked for no distortion of lower symmetry, except any that an order of spins or orbitals brings. A separate calculation of its harmonic phonons, in the same method, gave an imaginary mode. That may mean that the crystal would distort at 0 K. These values are for the structure as given.", "Through its 11 N, La1 shares faces with 4 La and 1 Si, edges with 8 Si, and corners with 8 La and 3 Si. Through its 7 N, La2 shares faces with 2 La, edges with 2 La and 3 Si, and corners with 4 La and 8 Si. Through their 1 C and 3 N, Si1 and Si3 each share edges with 3 La, and corners with 3 La and 6 Si (Si–N/C–Si 103 to 125°). Through its 1 C and 3 N, Si2 shares a face with 1 La, edges with 2 La, and corners with 2 La and 6 Si (Si–N/C–Si 106 to 125°).", "The formation energy is relative to double hcp La, diamond Si, graphite and N₂ molecules.", "The relaxed crystal is itself among the listed phases, one from the Materials Project, and the Materials Project or the COD lists a sample in its space group.", "No moments survive from a start with parallel spins.", "The band gap is direct, at Γ."]}, "run_times": {"relaxation_and_ground_state": ["The learned potential PET-MAD, first guess at the structure, which DFT may not use (52 atoms): 14 s on 4 vCPUs (AMD EPYC).", "r²SCAN single point, 2 runs (52 atoms): 12 s (60 k-points) and 20 s (16 k-points, spin-polarised) on 16 vCPUs (AMD EPYC).", "r²SCAN relaxation (52 atoms, 16 k-points, 5 steps): 15 s on 16 vCPUs (AMD EPYC).", "r²SCAN single point with band energies, 2 runs (52 atoms, 16 k-points): 11 s (bands at 4 k-points) and 40 s (bands at 54 k-points) on 16 vCPUs (AMD EPYC).", "Together these used 27 vCPU-minutes."]}}